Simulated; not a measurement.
{"formula": "Rb2Pm2HfSe6", "space_group": "C2/m", "property": "band gap", "method": {"name": "HSE06, without phonons or spin–orbit coupling, but for the values that name the coupling", "program": "our DFT code", "known_error": "In our tests on six semiconductors with 4f electrons in the core, HSE06's gap was narrower than the measured one, mostly an edge of absorption, by 0.35 eV on average and by up to 0.6."}, "notes": ["Real 4f levels can lie within the gap, and absorb light below it.", "Coordinates of k are in the reciprocal axes of the conventional cell.", "The remaining notes are on the crystal's structure and ground state.", "Pm is calculated as trivalent, with its 4f electrons held in the core, so their moment and levels are left out. Its PAW file is pslibrary's, regenerated with an added f projector that was set by agreement with VASP.", "The ground state's values with spin–orbit coupling are our DFT code's without it, plus the changes that VASP finds in r²SCAN, since our DFT code can't add it with our PAW files that hold 4f electrons in the core."], "caution": "The crystal's structure or ground state is in some doubt; see the notes after the results.", "structure": {"cell": {"a": 7.18, "b": 12.32, "c": 8.41, "beta": 107.28}, "sites": [["Rb", "4g", 0, 0.1731, 0], ["Pm", "4h", 0, 0.3333, 0.5], ["Hf", "2c", 0, 0, 0.5], ["Se", "4i", 0.2402, 0, 0.3064], ["Se", "8j", 0.2235, 0.1541, 0.6953]], "relaxed_in": "r²SCAN+rVV10", "starting_structure": "a calculated one from the Alexandria database"}, "values": {"band_gap_eV": 2.38, "gap_type": "indirect", "valence_top_at": "Γ", "conduction_bottom_at": "zone-boundary point k = (0, 1, 0)", "least_direct_gap_eV": 2.75, "least_direct_gap_at": "zone-boundary point k = (0, 1, 0)", "band_gap_with_spin_orbit_eV": 2.23, "least_direct_gap_with_spin_orbit_eV": 2.73}, "ground_state": {"method": "r²SCAN+rVV10", "program": "our DFT code", "energy_above_hull_meV_per_atom": 19, "band_gap_eV": 1.91, "band_gap_with_spin_orbit_eV": 1.75, "magnetic_order_without_4f_moments": "none"}, "notes_on_the_results": {"notes": ["The gap with spin–orbit coupling is HSE06's, less the 0.15 eV that the coupling takes from the gap in VASP's r²SCAN on this structure. That is only an estimate, and may be too wide, since VASP's band edges weren't searched for. The least direct gap with it is estimated in the same way. The coupling can't be added in our DFT code, since our PAW files with 4f electrons in the core are only scalar-relativistic.", "The remaining notes are on the crystal's structure and ground state.", "The ground state's band edges weren't searched for again with spin–orbit coupling, so its gap with that may be too wide."]}, "run_times": {"this_property": ["Our DFT code, HSE06 single point with band energies (11 atoms, 30 k-points, bands at 6 k-points): 8.5 min on 16 vCPUs (Intel Xeon)."]}}